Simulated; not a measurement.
{"formula": "ZrRuPdGa", "space_group": "I-4m2", "property": "plasma frequency and Fermi velocity", "method": {"name": "r²SCAN", "program": "The DFT code and BoltzTraP2 26.3.1", "known_error": "In our tests on 28 metals, its plasma frequencies missed the measured ones by 13% in the median and were mostly too high, most of all in the magnets Fe and FeSn, at 1.7 and 2.6 times the measured."}, "notes": ["BoltzTraP2 interpolated the bands from 301 irreducible k-points. The sums over the Fermi surface are at 300 K, without spin–orbit coupling. The plasma frequency is Drude's, unscreened. All electrons are taken to have one mean free path λ, which isn't calculated. Correlations that make electrons heavier are left out."], "caution": "Some of these results are doubtful; see the notes after them.", "values": {"plasma_frequency_eV": 4.66, "rms_fermi_velocity_1e5_m_per_s": 6.97, "resistivity_times_mean_free_path_1e-16_ohm_m2": 15.9, "lowest_plasma_frequency_eV": 1.74, "highest_plasma_frequency_eV": 7.69, "resistivity_times_mean_free_path_along_best_axis_1e-16_ohm_m2": 5.96, "resistivity_times_mean_free_path_along_worst_axis_1e-16_ohm_m2": 95.1}, "structure": {"cell": {"a": 4.239, "c": 7.043}, "sites": [["Zr", "2a", 0, 0, 0], ["Ru", "2c", 0, 0.5, 0.25], ["Pd", "2d", 0, 0.5, 0.75], ["Ga", "2b", 0, 0, 0.5]], "relaxed_in": "r²SCAN", "starting_structure": "a calculated one from the Alexandria database"}, "ground_state": {"method": "r²SCAN", "program": "dft", "energy_above_hull_meV_per_atom": 42, "magnetic_order": "none"}, "notes_on_the_results": {"notes": ["The plasma frequency is 1.74 eV in the ab plane and 7.69 along c, with a root mean square of 4.66. On their own k-mesh, these sums have 0.27 states per eV and atom at the Fermi level.", "The resistivity times λ is 95.1 × 10⁻¹⁶ Ω m² in the ab plane and 5.96 along c, with a harmonic mean of 15.9.", "Its free electrons move almost only along one direction. Such a metal often opens a gap by a Peierls distortion, which needs a larger cell or less symmetry than the relaxation allows."]}, "run_times": {"this_property": ["r²SCAN single point with band energies, 3 runs (4 atoms, 9×9×9 k-mesh): from 13 s (bands at 114 k-points) to 21 s (bands at 320 k-points) on 4 vCPUs (AMD EPYC), summing to 48 s.", "BoltzTraP2, band interpolation and Boltzmann transport, 2 runs (4 atoms, 4 bands): 5 s (114 irreducible k-points) and 6 s (301 irreducible k-points) on 4 vCPUs (AMD EPYC).", "Together these used 3.9 vCPU-minutes."]}}